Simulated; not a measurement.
{"formula": "MgHf3Ir4", "space_group": "R-3m", "property": "orbital make-up of the electronic states", "method": {"name": "r²SCAN, with Löwdin's projections of the states", "program": "our DFT code", "known_error": "In our tests on 61 crystals, our DFT code and VASP agreed within 0.05 eV on a centre and 1 point on a share nine times in ten, but another choice of orbitals often changes a share by 10 to 60% of itself, and typically moves a centre by 0.1 eV, or by 0.3 for an early metal's d and 0.7 for a metal's p."}, "notes": ["Our DFT code projects the states on free atoms' orbitals, made orthogonal by Löwdin's method, and our own script averages over energy, so counts and shares are approximate.", "A shell's centre is the mean energy of the middle 80% of its filled states, over all its element's atoms, and its marks are the means around their 10% and 90% points. Its count includes its share of the bonds, so a formally empty shell has one too.", "Energies are from the Fermi level, and states are counted down to −12 eV, or −17 for Hf 5d. A shell may have gaps between its marks, so its centre is a mean and needn't be a level. Weight in a distant band can pull a mark far out, and the centre too.", "Densities of states are of both spins, and are converged to about 5%, except beside narrow peaks and in dips. Those at the Fermi level are averaged over about 0.1 eV, so beside a steep edge they take in its tail.", "The rest of the states lies in shells that aren't named, such as most elements' outer s, or in no orbital, as between the atoms. Most metals' empty p shells aren't projected on, so their neighbours' counts and shares take in part of that weight.", "These states are calculated without spin–orbit coupling, which would split Hf 5d and Ir 5d.", "The remaining notes are on the crystal's structure and ground state.", "The magnetic orders were compared without spin–orbit coupling, which is strong on Ir, and can change which is lowest."], "caution": "The crystal's structure or ground state is in some doubt; see the notes after the results.", "values": {"filled_shells": {"Hf 5d": {"electrons_per_atom": 3.0, "centre_eV": -3.9, "lower_mark_eV": -5.9, "upper_mark_eV": -1.4}, "Ir 5d": {"electrons_per_atom": 8.0, "centre_eV": -3.62, "lower_mark_eV": -5.4, "upper_mark_eV": -1.9}}, "states_at_the_fermi_level_per_eV_per_atom": 0.66, "mean_states_per_eV_per_atom_in_ranges_from_the_fermi_level": {"−1.5 to 0 eV": 0.27, "−0.3 to 0 eV": 0.44, "0 to 0.3 eV": 0.79, "0 to 1.5 eV": 0.76}, "shares_at_the_fermi_level_percent": {"Ir 5d": 61, "Hf 5d": 23, "the rest": 17}, "states_at_the_fermi_level_per_eV_per_atom_of_its_element": {"Hf 5d": 0.4, "Ir 5d": 0.8}}, "structure": {"cell": {"a": 4.578, "c": 22.417}, "sites": [["Mg", "3a", 0, 0, 0], ["Hf", "3b", 0, 0, 0.5], ["Hf", "6c", 0, 0, 0.2545], ["Ir", "6c", 0, 0, 0.1282], ["Ir", "6c", 0, 0, 0.3782]], "relaxed_in": "r²SCAN", "starting_structure": "a calculated one from the Alexandria database"}, "ground_state": {"method": "r²SCAN", "program": "our DFT code", "energy_above_hull_meV_per_atom": 55, "magnetic_order": "ferromagnetic", "kind_of_order_is_decided_in_this_method": false}, "notes_on_the_results": {"notes": ["Within 1.5 eV of the Fermi level the density of states, per eV and atom and averaged over about 0.1 eV, is highest (0.87) at +1.25 eV. Within 1.5 eV of the Fermi level it is lowest (0.11) at −0.90 eV.", "The remaining notes are on the crystal's structure and ground state.", "The magnetic order is undecided, since the lowest states are too close to rank with confidence. DFT often gives a metal weak moments that the real one lacks, so this one's may not be real."]}, "run_times": {"this_property": ["Our DFT code, r²SCAN single point with density of states (8 atoms, 9×9×9 k-mesh, 17×17×17 k-mesh for the density of states, spin-polarised): 75 s on 16 vCPUs (AMD EPYC)."]}}